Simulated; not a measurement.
{"formula": "Ti5MoGa3", "space_group": "P6_3/mcm", "property": "plasma frequency and Fermi velocity", "method": {"name": "r²SCAN", "program": "The DFT code and BoltzTraP2 26.3.1", "known_error": "In our tests on 28 metals, its plasma frequencies missed the measured ones by 13% in the median and were mostly too high, most of all in the magnets Fe and FeSn, at 1.7 and 2.6 times the measured."}, "notes": ["BoltzTraP2 interpolated the bands from 621 irreducible k-points. The sums over the Fermi surface are at 300 K, without spin–orbit coupling. The plasma frequency is Drude's, unscreened. All electrons are taken to have one mean free path λ, which isn't calculated. Correlations that make electrons heavier are left out.", "These are the figures of the magnetic order that is given, and can change much with that order.", "The remaining notes are on the crystal's structure and ground state.", "r²SCAN can give a metal moments that are too large, or that the real one lacks, and can choose the wrong order."], "caution": "The crystal's structure or ground state is in some doubt; see the notes after the results.", "structure": {"cell": {"a": 7.797, "c": 5.385}, "sites": [["Ti", "4d", "1/3", "2/3", 0], ["Ti", "6g", 0.3269, 0, 0.25], ["Mo", "2b", 0, 0, 0], ["Ga", "6g", 0.6632, 0, 0.25]], "relaxed_in": "r²SCAN", "starting_structure": "a calculated one from the Alexandria database"}, "values": {"plasma_frequency_eV": 1.79, "rms_fermi_velocity_1e5_m_per_s": 1.78, "resistivity_times_mean_free_path_1e-16_ohm_m2": 30.4, "lowest_plasma_frequency_eV": 1.66, "highest_plasma_frequency_eV": 2.03, "resistivity_times_mean_free_path_along_best_axis_1e-16_ohm_m2": 23.7, "resistivity_times_mean_free_path_along_worst_axis_1e-16_ohm_m2": 35.4, "spin_polarisation_of_current_percent": 2}, "ground_state": {"method": "r²SCAN", "program": "dft", "energy_above_hull_meV_per_atom": 52, "magnetic_order": "ferromagnetic"}, "notes_on_the_results": {"notes": ["The plasma frequency is 1.66 eV in the ab plane and 2.03 along c, with a root mean square of 1.79.", "The resistivity times λ is 35.4 × 10⁻¹⁶ Ω m² in the ab plane and 23.7 along c, with a harmonic mean of 30.4.", "The mean plasma frequency is 1.28 eV for the majority spin and 1.25 eV for the minority spin, which add in squares. In these sums the two spins have 0.20 and 0.41 states per eV and atom, with root-mean-square velocities of 2.22 and 1.52 × 10⁵ m/s. With one relaxation time, the current's spin polarisation is 2%, in favour of the majority spin.", "The remaining notes are on the crystal's structure and ground state.", "In its magnetic order, a distortion shifts atoms by up to 0.03 Å, which is averaged out in the structure that is given."]}, "run_times": {"this_property": ["r²SCAN single point with band energies, 8 runs (18 atoms, 432 k-points, spin-polarised): from 41 s (bands at 95 k-points) to 4.5 min (bands at 320 k-points) on 16 vCPUs, summing to 16 min.", "BoltzTraP2, band interpolation and Boltzmann transport, 4 runs (18 atoms): from 4 s (17 bands, 44 irreducible k-points) to 7 s (18 bands, 621 irreducible k-points) on 4 vCPUs, summing to 20 s.", "Together these used 4.2 vCPU-hours."]}}